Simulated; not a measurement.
{"formula": "Mg8Sn3Ge", "space_group": "Pm-3m", "property": "effective masses", "method": {"name": "r²SCAN without spin–orbit coupling or phonons, as the bare bands' conductivity masses, averaged over each edge's carriers at 300 K", "program": "The DFT code and BoltzTraP2 26.3.1"}, "notes": ["The distance to the next band is the least at one k-point, among the states within 0.1 eV of the edge.", "Spin–orbit coupling on its heavy atoms can change the masses markedly.", "Spin–orbit coupling splits a degenerate valence top, and in our tests on nine cubic crystals made the holes' density-of-states mass 1.8 times lighter.", "The remaining notes are on the crystal's structure and ground state.", "The ground state's two gaps alone don't show whether spin–orbit coupling has inverted the bands.", "With spin–orbit coupling a gap in r²SCAN is usually too narrow, unless the bands are inverted, so it needn't be nearer the real one than the gap without."], "caution": "Some of these results are doubtful; see the notes after them.", "values": {"electron_mass_mₑ": 0.31, "electron_density_of_states_mass_mₑ": 1.2, "effective_density_of_conduction_states_at_300_K_per_cm3": 3.3e+19, "conduction_bottom_at": "Γ", "distance_to_the_next_conduction_band_eV": 0.0, "hole_mass_mₑ": 0.3, "hole_density_of_states_mass_mₑ": 1.3, "effective_density_of_valence_states_at_300_K_per_cm3": 3.9e+19, "valence_top_at": "Γ", "distance_to_the_next_valence_band_eV": 0.0}, "measured": ["Measured on Mg2Sn0.75Ge0.25 (alloy, Fm-3m): electron mass 3.5 m_e (polycrystal, 298 K, density-of-states, Sb-doped n-type, Seebeck and Hall)."], "structure": {"cell": {"a": 6.665}, "sites": [["Mg", "8g", 0.2449, 0.2449, 0.2449], ["Sn", "3c", 0, 0.5, 0.5], ["Ge", "1a", 0, 0, 0]], "relaxed_in": "r²SCAN", "starting_structure": "a calculated one from the Alexandria database"}, "ground_state": {"method": "r²SCAN", "program": "dft", "energy_above_hull_meV_per_atom": 12, "magnetic_order": "none"}, "notes_on_the_results": {"notes": ["Five bands meet at the conduction bottom, to within 5 meV.", "Three bands meet at the valence top, to within 5 meV.", "Spin–orbit coupling may invert these bands, which would make these masses false.", "The remaining notes are on the crystal's structure and ground state.", "In r²SCAN, a gap as narrow as this crystal's is often half the real one, or less."], "on_the_method": {"known_error": "Spin–orbit coupling takes much of this crystal's gap, so these masses can be far off, which our tests don't cover."}}, "run_times": {"this_property": ["r²SCAN single point with band energies, 2 runs (12 atoms, 5×5×5 k-mesh): 8 s (bands at 1 k-point) and 14 s (bands at 19 k-points) on 4 vCPUs (AMD EPYC).", "r²SCAN single point with band energies, 5 runs (12 atoms, 5×5×5 k-mesh): from 8 s (bands at 80 k-points) to 17 s (bands at 320 k-points) on 16 vCPUs (AMD EPYC), summing to 64 s.", "BoltzTraP2, band interpolation and Boltzmann transport (12 atoms, 9 bands, 518 irreducible k-points): 17 s on 4 vCPUs (AMD EPYC).", "Together these used 20 vCPU-minutes."]}}